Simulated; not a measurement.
{"formula": "LaAl2", "space_group": "Fd-3m", "property": "the elastic constants, and the bulk, shear and Young's moduli, in HSE06", "method": {"name": "small strains in HSE06, starting from the crystal as relaxed in HSE06", "program": "dft", "run_in": "HSE06", "as_run": ["The DFT code strained the relaxed crystal in HSE06. Its stresses are corrected for a coarse k-mesh by runs of r²SCAN. r²SCAN has next to no gap there, so that correction is rough."], "in_general": "The crystal is relaxed in HSE06, with D3 dispersion if its ground state is in HSE06+D3 or has layers, chains or molecules, and strained slightly along each independent direction, in its magnetic order. Each cell's atoms are relaxed on a coarse k-mesh, and r²SCAN's change of stress on a fine one corrects for that, except in magnetic, correlated or nearly gapless insulators. The moduli are Hill's means at 0 K. The DFT code relaxes the crystal and each strained cell's atoms, and gives the stresses. Our own scripts combine them and fit the constants.", "caveats": ["Those differ slightly, which adds to the error of any difference between the runs, and can by itself fail a check."]}, "caution": "Some of these results are doubtful; see the notes after them.", "values": {"bulk_modulus_in_HSE06_in_GPa": 71, "shear_modulus_in_HSE06_in_GPa": 49, "Young's_modulus_in_HSE06_in_GPa": 120}, "structure": {"origin_choice": 2, "cell": {"a": 8.134}, "sites": [["La", "8a", 0.125, 0.125, 0.125], ["Al", "16d", 0.5, 0.5, 0.5]], "relaxed_in": "HSE06", "starting_structure": "a calculated one from the Materials Project"}, "notes_on_the_results": {"notes": ["The DFT code strained the relaxed crystal in HSE06. Its stresses are corrected for a coarse k-mesh by runs of r²SCAN. r²SCAN has next to no gap there, so that correction is rough.", "Elastic constants in GPa (atoms relaxed under strains of about 2%): C₁₁ = 151, C₁₂ = 30.8, C₄₄ = 43.2.", "A polycrystal, by Hill's mean: bulk modulus 71.0 GPa, shear modulus 49.4 GPa, Young's modulus 120 GPa, Poisson's ratio 0.22.", "With 216 k-points on the coarse mesh in place of 125, the bulk and shear moduli are 71.1 and 50.2 GPa, and single strains' stiffnesses move by up to 4%.", "Held at the hybrid's lattice and not its own, and with its atoms relaxed, r²SCAN gives a bulk modulus of 70.2 GPa and a shear modulus of 48.4 GPa."], "on_the_method": {"caveats": ["With 216 k-points on the coarse mesh in place of 125, the bulk and shear moduli are 71.1 and 50.2 GPa, and single strains' stiffnesses move by up to 4%."]}}, "run_times": {"this_calculation": ["r²SCAN relaxation in a fixed cell for the elastic constants, 3 runs (6 atoms, 12×12×12 k-mesh): from 5 s (1 step) to 28 s (3 steps) on 16 vCPUs, summing to 53 s.", "HSE06 relaxation in a fixed cell for the elastic constants, 2 runs (6 atoms, 5×5×5 k-mesh): 73 s (3 steps) and 87 s (4 steps) on 16 vCPUs (AMD EPYC).", "r²SCAN single point for the elastic constants, 4 runs (6 atoms): from 4 s (5×5×5 k-mesh) to 5 s (6×6×6 k-mesh) on 4 vCPUs (Intel Xeon), summing to 19 s.", "r²SCAN single point for the elastic constants, 2 runs (6 atoms, 12×12×12 k-mesh): 8 to 12 s each on 16 vCPUs.", "HSE06 single point for the elastic constants, 2 runs (6 atoms, 6×6×6 k-mesh): 47 to 67 s each on 16 vCPUs (Intel Xeon).", "Together these used 94 vCPU-minutes."]}}